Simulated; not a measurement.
{"formula": "Rb2KCdH5", "space_group": "I4/mcm", "property": "electric field gradients and quadrupole couplings", "method": {"name": "r²SCAN", "program": "dft", "known_error": "In our tests on 74 crystals, 83 quadrupole couplings of various elements lay typically 10% from the measured ones, and within 25% four times in five, though small ones can be far off."}, "notes": ["The gradients are for atoms at rest. Vzz is the tensor's principal value of largest size. A coupling is the size of eQVzz/h, for the isotope's tabulated quadrupole moment Q (Stone, IAEA, INDC(NDS)-0833, 2021). A site's number counts its element's sites in the structure's order.", "Our tests had no ²H.", "The remaining notes are on the crystal's structure and ground state.", "The gap in r²SCAN is typically 20 to 30% too narrow, by our tests."], "values": {"sites": {"Rb": {"Vzz_1e21_V_per_m2": -3.42, "asymmetry": 0.06, "isotope": "87Rb", "quadrupole_coupling_size_MHz": 11.0, "highest_NQR_line_MHz": 5.53}, "K": {"Vzz_1e21_V_per_m2": -1.11, "asymmetry": 0.0, "Vzz_axis": "along c (towards a neighbouring H)", "isotope": "39K", "quadrupole_coupling_size_MHz": 1.61, "highest_NQR_line_MHz": 0.807}, "Cd": {"Vzz_1e21_V_per_m2": -2.12, "asymmetry": 0.0}, "H1": {"Vzz_1e21_V_per_m2": -0.042, "asymmetry": 0.0, "isotope": "2H", "quadrupole_coupling_size_MHz": 0.0029, "highest_NQR_line_MHz": 0.0022}, "H2": {"Vzz_1e21_V_per_m2": 0.61, "asymmetry": 0.01, "isotope": "2H", "quadrupole_coupling_size_MHz": 0.042, "highest_NQR_line_MHz": 0.031}}}, "structure": {"cell": {"a": 7.887, "c": 12.005}, "sites": [["Rb", "8h", 0.1796, 0.6796, 0], ["K", "4a", 0, 0, 0.25], ["Cd", "4b", 0, 0.5, 0.25], ["H", "4c", 0, 0, 0], ["H", "16l", 0.1312, 0.6312, 0.3407]], "relaxed_in": "r²SCAN", "starting_structure": "a calculated one from the Alexandria database"}, "ground_state": {"method": "r²SCAN", "program": "dft", "energy_above_hull_meV_per_atom": 14, "magnetic_order": "none"}, "run_times": {"this_property": ["r²SCAN single point with electric field gradients (18 atoms, 5×5×5 k-mesh): 16 s on 4 vCPUs (Intel Xeon)."]}}